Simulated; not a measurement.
{"formula": "Ca3Au2Pb3", "space_group": "P-62m", "property": "Mössbauer parameters", "of": {"nucleus": "197Au"}, "method": {"name": "r²SCAN", "program": "dft", "known_error": "Those of linear gold(I) were 11 to 38% too small, and those of square-planar gold(III) up to 1.9 mm/s off, most of all where the measured one is near zero."}, "notes": ["Spin–orbit coupling is left out, which can move the gradients at and beside Au and Pb. In our tests it moved some heavy elements' by next to nothing, and Bi's in Bi₂Se₃ by over half.", "The line was fitted to shifts from −1.47 to +2.45 mm/s, so one outside that range may be further off."], "structure": {"cell": {"a": 8.103, "c": 3.736}, "sites": [["Ca", "3f", 0.3967, 0, 0], ["Au", "2d", "1/3", "2/3", 0.5], ["Pb", "3g", 0.7483, 0, 0.5]], "relaxed_in": "r²SCAN", "starting_structure": "a calculated one from the Alexandria database"}, "values": {"sites": {"Au": {"isomer_shift_mm_per_s": null, "quadrupole_splitting_mm_per_s": 3.44, "Vzz_1e21_V_per_m2": 32.4, "asymmetry": 0, "Vzz_axis": "along c"}}}, "ground_state": {"method": "r²SCAN", "program": "dft", "energy_above_hull_meV_per_atom": 3, "magnetic_order": "none"}, "notes_on_the_results": {"notes": ["The parameters are for atoms at rest. Velocities are for the γ ray of 77.3 keV. The splitting has the sign of eQVzz, for the ground level's tabulated quadrupole moment Q of +547 mb (Stone, IAEA, INDC(NDS)-0833, 2021).", "At Au the isomer shift comes out as +5.58 mm/s.", "By Löwdin's projections in the DFT code, Au's d orbitals hold 9.68 electrons, and dxy + dx²−y² − (dxz + dyz)/2 − dz² is −0.03, with z along the axis of Vzz. These counts move charge from anions to cations, so they compare only between sites with like neighbours, and to about 0.03 electron. A positive imbalance makes Vzz more positive, but uneven p orbitals, which aren't counted, often outweigh it.", "The isomer shift is against a source in Pt, from the density at the nucleus by a straight line that is fitted to the measured shifts of 12 sites. It misses those by nearly a fifth of their range, so the shift isn't given as a value."]}, "run_times": {"this_property": ["r²SCAN single point with electric field gradients (8 atoms, 2,200 k-points): 50 s on 4 vCPUs (Intel Xeon).", "r²SCAN single point with electric field gradients on a coarser k-mesh as a check (8 atoms, 1,088 k-points): 32 s on 4 vCPUs (Intel Xeon).", "r²SCAN single point (8 atoms, 468 k-points): 50 s on 4 vCPUs (Intel Xeon).", "Together these used 8.8 vCPU-minutes."]}}